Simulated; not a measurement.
{"fragment": "Ti(NH3)Br2", "formula": "TiH3NBr2", "face": "TiN(100)", "about": "Part of a network of reactions for the thermal atomic layer deposition of TiN on itself. The slab was cut from the crystal at rev-vdW-DF2's lattice (a = 4.230 Å), and is 6.4 Å thick, with its lowest 50% of atoms held and N and Ti outermost. In rev-vdW-DF2 it had the lowest surface energy of 6 endings with the film's own formula, of 6 low-index faces that aren't polar, each in its smallest cell. In rev-vdW-DF2's tests of this slab with Cl, CO and an adatom, a finer k-mesh than the energies' moved an energy of adsorption by up to 0.03 eV (1.4%), a wider cell (where the site was the same) by 0.010 eV (0.5%), and more held layers by 0.12 eV (6.2%), where the percentages are of those energies' mean size. Its low work function can bring the program's warning of density in the vacuum, but 7.5 Å more vacuum moved the energies of NH₃, NH₂ and Br by under 0.001 eV (0.1% of their binding). Vibrations are taken on a rigid slab, so by the reduced mass the stretch of a bond to one of its N, other than H's, can be a quarter or more too low.", "method": "Plane-wave PAW DFT. rev-vdW-DF2 made the structures and vibrations, from starts that learned potentials proposed, and r²SCAN+rVV10, optB88-vdW and RPBE are single points on those structures. optB88-vdW is close kin to rev-vdW-DF2, so their agreement shows little, and RPBE has no dispersion, so it binds large fragments too weakly. A star marks what is adsorbed. Each fragment is alone in its cell on a clean face, where a film that grows is crowded and rough. Energies are electronic, with no zero-point energy unless they say so. The slab is Ti48N48, with its lowest 48 atoms held, in a cell of 1.07 nm² by 25 Å, with a dipole correction. Its k-mesh is 2×2 shifted for structures and 3×3 for energies, which are extrapolated from a Gaussian smearing of 0.2 eV. Each energy had a search for lower electronic states. rev-vdW-DF2's also tested for a magnet, and the other methods have spin only where it found one. Free molecules and solids were relaxed in rev-vdW-DF2 too, in cells and meshes of their own, and each method has one cutoff for them and the slab. Atoms count as bonded within 1.22 times the sum of their covalent radii plus 0.1 Å, and hollows of different stacking aren't told apart. Wavenumbers are with the slab held still, so by the reduced mass the stretch of a bond to one of its atoms is too low, by up to about half where that atom is much the lighter.", "search": "The learned potential PET-MAD relaxed 112 starts, which were made by docking it at random sites. It then tried 64 changes to the lowest. Another learned potential relaxed 144 more starts. DFT relaxed 3 of the proposed structures.", "known_errors": ["Against 9 binding energies of H, O and small molecules on Ru, Rh and Ir, derived from measurements, the mean absolute error was 0.33 eV (29% of the mean size) in rev-vdW-DF2, 0.49 (43%) in r²SCAN+rVV10, 0.33 (29%) in optB88-vdW and 0.29 (25%) in RPBE. In rev-vdW-DF2, all of them were too strong. RPBE's error is mostly that of NH₃ and two alkanes, which it binds too weakly or not at all. In rev-vdW-DF2, 7 differences between them of over 0.2 eV (0.61 on average) were 25% off, and 100% had the right sign. So rev-vdW-DF2 missed our pass mark (0.2 eV and 25%, with differences under 50% off and 85% right in sign). Trends between faces are barely tested. No measured case had a halogen, a precursor or a large ligand, or was on Mo or a compound.", "In all 26 whole reactions that were checked against tabulated enthalpies (of metal halides, carbonyls and RuO₄), all four methods put the way from the gaseous precursor to the film too far uphill, by a mean 1.6 to 1.9 eV a molecule (47% to 57% of the mean size). Their spread doesn't show this error, and how it's shared among the steps is unknown.", "A random 75 early fragments were searched again, about three times as hard and from another seed. In rev-vdW-DF2 that found a state over 0.1 eV lower (3% of a mean formation energy) in 6 of them, by at most 0.8 eV. The larger ones among them had had about 50 to 65 starts on PET-MAD, where later ones have 112."], "formation_energy_eV": {"reaction": "Ti(solid) + 2 HBr(g) + NH3(g) → Ti(NH3)Br2* + H2(g)", "rev-vdW-DF2": -4.72, "r²SCAN+rVV10": -5.2, "optB88-vdW": -5.01, "RPBE": -3.37, "range": "1.83 eV, 40% of their mean size (0.48 eV without RPBE)", "signs": "agree"}, "in_rev-vdW-DF2": {"bonded": "Ti to 1 N and 4 Ti; Br to 1 Ti (×2)", "bonds_to_the_slab_Å": {"Ti1–N(s)": [1.94], "Ti1–Ti(s)": [2.76, 3.02, 3.02, 3.32], "Br2–Ti(s)": [2.78], "Br3–Ti(s)": [2.79]}, "own_bonds_Å": {"Ti1–Br2": 2.5, "Ti1–Br3": 2.5, "Ti1–N4": 2.26, "N4–H5": 1.02, "N4–H6": 1.03, "N4–H7": 1.02}, "bader_charge_e": 0.04, "bader_charges_e": {"Ti1": 1.33, "Br2": -0.66, "Br3": -0.66, "N4": -1.08, "H5": 0.38, "H6": 0.36, "H7": 0.38}, "work_function_eV": {"clean": 3.17, "with_it": 3.12}, "d_band_centre_of_the_bonded_atoms_when_clean_eV": 0.79, "largest_move_of_a_slab_atom_Å": 0.13, "wavenumbers_cm-1": "44 48 57 68 100 103 125 132 153 170 278 301 361 529 539 1160 1581 1587 3296 3414 3454", "poses_and_their_eV_above_it_on_the_structures_mesh": [["Ti to 1 N and 4 Ti; Br to 1 Ti (×2)", 0.0], ["Ti to 1 N and 4 Ti; Br to 1 Ti (×2)", 0.25]], "structure_Å": "Ti1 0.00 0.00 1.97; Br2 -0.01 2.39 2.71; Br3 0.91 -2.21 2.71; N4 -1.62 -0.32 3.51; H5 -2.03 -1.26 3.42; H6 -1.27 -0.23 4.48; H7 -2.37 0.36 3.39; Ti(s) -0.05 2.23 -0.07; Ti(s) -1.80 -0.36 -0.09; Ti(s) 0.81 -2.08 -0.07; Ti(s) 2.52 0.51 -0.12; N(s) 0.36 0.07 0.07"}, "run_times": ["a search for a fragment's poses with the learned potential PET-MAD (103 atoms): 361 s on 16 vCPUs (AMD EPYC).", "relaxations with a learned potential, and not DFT (103 atoms): 18 s on one shared H100.", "rev-vdW-DF2 relaxation of a slab, 4 runs (96 to 103 atoms): 72 to 678 s each on 16 vCPUs (AMD EPYC, Intel Xeon).", "rev-vdW-DF2 single point on a slab, with a search for lower electronic states, 3 runs (96 to 103 atoms): 53 to 435 s each on 16 vCPUs (AMD EPYC, Intel Xeon).", "r²SCAN+rVV10 single point on a slab, with a search for lower electronic states, 2 runs (96 to 103 atoms): 141 to 220 s each on 16 vCPUs (AMD EPYC, Intel Xeon).", "optB88-vdW single point on a slab, with a search for lower electronic states, 2 runs (96 to 103 atoms): 53 to 54 s each on 16 vCPUs (AMD EPYC).", "RPBE single point on a slab, with a search for lower electronic states, 2 runs (96 to 103 atoms): 54 to 125 s each on 16 vCPUs (AMD EPYC, Intel Xeon).", "rev-vdW-DF2 force constants of an adsorbate by finite differences in the DFT code, 2 runs (103 atoms): 408 to 555 s each on 16 vCPUs (Intel Xeon)."]}